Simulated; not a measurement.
{"step": "Ir(CH2CHCH2)(CO)3* + O* → Ir(CH2CHCH)(CO)3* + OH*", "face": "Ir(100)", "about": "Part of a network of reactions for the thermal atomic layer deposition of Ir on itself. The slab was cut from the crystal at rev-vdW-DF2's lattice (a = 3.859 Å), and is 7.7 Å thick, with its lowest 60% of atoms held. In rev-vdW-DF2 its surface energy is 22% above that of the lowest face that was tried, (111). In rev-vdW-DF2's tests of this slab with Cl, CO and an adatom, a finer k-mesh than the energies' moved an energy of adsorption by up to 0.009 eV (0.5%), a wider cell (where the site was the same) by 0.02 eV (0.9%), and more held layers by 0.06 eV (3.3%), where the percentages are of those energies' mean size. This face is as it was cut. A real clean Ir(100) takes on a denser, nearly hexagonal top layer, which many adsorbates undo, and which wasn't calculated.", "method": "Plane-wave PAW DFT in our DFT code. rev-vdW-DF2 made the structures and vibrations, from starts that learned potentials proposed, and r²SCAN+rVV10, optB88-vdW and RPBE are single points on those structures. optB88-vdW is close kin to rev-vdW-DF2, so their agreement shows little, and RPBE has no dispersion, so it binds large fragments too weakly. A star marks what is adsorbed. Each fragment is alone in its cell on a clean face, where a film that grows is crowded and rough. Energies are electronic, with no zero-point energy unless they say so. The slab is Ir125, with its lowest 75 atoms held, in a cell of 1.86 nm² by 25 Å, with a dipole correction. Its k-mesh is 2×2 shifted for structures and 3×3 shifted for energies, which are extrapolated from a Gaussian smearing of 0.2 eV. Each energy had a search for lower electronic states. rev-vdW-DF2's also tested for a magnet, and the other methods have spin only where it found one. Wavenumbers are with the slab held still, so by the reduced mass the stretch of a bond to one of its atoms is too low, by up to about half where that atom is much the lighter. Reactants and products are each at their lowest found, and apart, from runs that aren't among those timed here. For a metal complex that any cycle doses, a whole silane, H2, O2, O3 and N2O, that is only among the forms in which it lands from the gas. Atoms count as bonded within 1.22 times the sum of their covalent radii plus 0.1 Å, and hollows of different stacking aren't told apart.", "search": "The learned potential PET-MAD began 18 scans and 40 guesses with the bonds half made, and refined the lowest, which it also tried at 24 other places. Another learned potential climbed from 32 copies of the lowest tops. DFT tried 2 of the lowest paths, and a lower one may exist. Moves between sites and conformers are taken to be faster than the step. One calculator jumped between all these structures, which is the likely cause of any warning on its trajectory's energy.", "known_errors": ["Against 15 barriers of small molecules on Ru, Rh, Ir and NiAl, derived from measurements (three are those of functionals that match molecular beams, one of them RPBE), the mean absolute error was 0.41 eV (46% of the mean size) in rev-vdW-DF2, 0.50 (55%) in r²SCAN+rVV10, 0.35 (39%) in optB88-vdW and 0.16 (18%) in RPBE. On average rev-vdW-DF2 put the 7 from the gas 0.56 eV (77%) too low, the 5 splittings on the surface 0.29 eV (31%) too low and the 3 recombinations 0.28 eV (22%) too high. In rev-vdW-DF2, 29 differences between them of over 0.2 eV (0.87 on average) were 58% off, and 86% had the right sign. So rev-vdW-DF2 missed our pass mark (0.2 eV and 25%, with differences under 50% off and 85% right in sign). RPBE met it. Trends between faces are barely tested. No measured case had a halogen, a precursor or a large ligand, or was on Mo or a silicide.", "In all 26 whole reactions that were checked against tabulated enthalpies (of metal halides, carbonyls and RuO₄), all four methods put the way from the gaseous precursor to the film too far uphill, by a mean 1.6 to 1.9 eV a molecule (47% to 57% of the mean size). Their spread doesn't show this error, and how it's shared among the steps is unknown.", "A random 162 steps were searched again on PET-MAD alone, about three times as hard and from another seed. In rev-vdW-DF2 its top was over 0.1 eV lower (about 14% of a typical barrier) in 24, and that much higher in 11. Only 10 of the lower ones were converged saddles that lead to the products, and those were at most 0.5 eV lower.", "As a test of the program alone, VASP made r²SCAN+rVV10 single points on the same structures for 1099 steps of smaller fragments without spin. Its barriers differed from our DFT code's by a mean 0.004 eV (0.6% of their mean size), and by at most 0.03."], "outcome": "The top is a saddle that was converged on DFT's forces, with a negative curvature along its mode. DFT relaxations from its two sides gave the structures before and after it. Those could stop at 0.05 eV/Å, so either may be a shelf and no true minimum.", "top_above_the_reactants_eV": {"rev-vdW-DF2": 1.31, "r²SCAN+rVV10": 1.36, "optB88-vdW": 1.29, "RPBE": 1.3, "range": "0.07 eV, 5% of their mean size (0.07 eV without RPBE)"}, "reaction_energy_eV": {"rev-vdW-DF2": -0.5, "r²SCAN+rVV10": -0.58, "optB88-vdW": -0.42, "RPBE": -0.45, "range": "0.16 eV, 33% of their mean size (0.16 eV without RPBE)", "signs": "agree"}, "rates": {"about": "By transition-state theory, at kT/h over the highest in free energy of the top and the two sides, with no tunnelling, diffusion or count of equivalent paths. Where two fragments meet, a constant is per site, and is to be multiplied by both coverages. The adsorbate's atoms vibrate harmonically on a rigid slab, with imaginary modes and those under 50 cm⁻¹ raised to that, which understates the entropy of what is loosely bound.", "°C": [200, 300, 400], "forward": {"rev-vdW-DF2_zero_point_change_to_the_top_eV": -0.16, "rev-vdW-DF2_prefactor_over_the_top_at_300_°C_per_s": "1.2e+13", "log10_rate_constant_per_s": {"rev-vdW-DF2": [0.8, 3.0, 4.5], "r²SCAN+rVV10": [0.2, 2.5, 4.2], "optB88-vdW": [0.9, 3.1, 4.6], "RPBE": [0.9, 3.0, 4.6], "range": [0.7, 0.6, 0.4], "range_without_RPBE": [0.7, 0.6, 0.4]}}, "backward": {"rev-vdW-DF2_zero_point_change_to_the_top_eV": -0.13, "rev-vdW-DF2_prefactor_over_the_top_at_300_°C_per_s": "6.4e+12", "log10_rate_constant_per_s": {"rev-vdW-DF2": [-5.0, -1.9, 0.3], "r²SCAN+rVV10": [-6.4, -3.0, -0.6], "optB88-vdW": [-4.1, -1.1, 1.0], "RPBE": [-4.5, -1.4, 0.7], "range": [2.3, 1.9, 1.6], "range_without_RPBE": [2.3, 1.9, 1.6]}}}, "in_rev-vdW-DF2": {"apart": {"Ir(CH2CHCH2)(CO)3*": "Ir to 4 Ir; C to 1 Ir (×4)", "O*": "O to 2 Ir", "Ir(CH2CHCH)(CO)3*": "Ir to 4 Ir; C to 1 Ir (×5)", "OH*": "O to 2 Ir"}, "along_the_path": {"before": {"eV_against_the_top_on_the_structures_mesh": -0.85, "parting_C2–H4_Å": 1.09, "forming_H4–O16_Å": 2.25, "bonded": "Ir to 4 Ir; C to 1 Ir (×3); O to 2 Ir"}, "top": {"eV_against_the_top_on_the_structures_mesh": 0.0, "parting_C2–H4_Å": 1.37, "forming_H4–O16_Å": 1.26, "bonded": "Ir to 4 Ir; C to 1 Ir (×3); O to 2 Ir"}, "after": {"eV_against_the_top_on_the_structures_mesh": -0.69, "parting_C2–H4_Å": 2.62, "forming_H4–O16_Å": 0.98, "bonded": "Ir to 4 Ir; C to 1 Ir (×3); O to 2 Ir"}}, "at_the_top": {"bonds_to_the_slab_Å": {"Ir1–Ir(s)": [2.71, 2.74, 2.76, 2.76], "C2–Ir(s)": [2.09], "C10–Ir(s)": [2.01], "C12–Ir(s)": [1.99], "O16–Ir(s)": [2.01, 2.03]}, "own_bonds_Å": {"C2–H4": 1.37, "C2–C5": 1.41, "Ir1–C7": 2.26, "C5–C7": 1.43, "Ir1–C10": 2.1, "C10–O11": 1.18, "Ir1–C12": 2.13, "C12–O13": 1.18, "Ir1–C14": 1.88, "C14–O15": 1.15}, "bader_charge_e": -0.86, "bader_charges_e": {"Ir1": 0.42, "C2": -0.33, "C5": 0.01, "C7": -0.1, "C10": 0.82, "O11": -1.08, "C12": 0.82, "O13": -1.08, "C14": 0.99, "O15": -1.08, "O16": -0.85}, "work_function_eV": {"clean": 5.81, "with_it": 5.63}, "d_band_centre_of_the_bonded_atoms_when_clean_eV": -2.03, "largest_move_of_a_slab_atom_Å": 0.15, "wavenumbers_cm-1": "1458i 49 53 66 76 85 90 122 133 159 193 201 217 244 313 342 351 384 404 419 431 448 456 461 485 495 507 529 556 729 763 909 970 1007 1060 1077 1216 1248 1294 1393 1445 1805 1825 2020 2930 2989 2999 3073", "structure_Å": "Ir1 0.00 0.00 1.96; C2 3.58 -1.60 2.14; H3 4.60 -1.55 2.55; H4 3.10 -2.86 1.88; C5 2.63 -1.12 3.07; H6 3.04 -0.52 3.89; C7 1.24 -1.45 3.18; H8 0.97 -2.41 2.71; H9 0.84 -1.34 4.19; C10 1.51 1.46 2.10; O11 2.07 2.02 2.98; C12 -1.42 -1.58 2.12; O13 -1.88 -2.17 3.02; C14 -0.90 0.86 3.37; O15 -1.46 1.41 4.22; O16 2.74 -4.02 1.51; Ir(s) -1.46 -1.46 0.13; Ir(s) -1.42 1.35 0.03; Ir(s) 1.29 -1.37 -0.02; Ir(s) 1.38 1.40 0.10; Ir(s) 4.01 -1.38 0.10; Ir(s) 1.29 -4.12 0.10; Ir(s) 4.14 -4.18 0.06"}}, "notes": ["Whatever has over nine atoms other than H is in a wider cell than the rest. Each energy is taken against its own cell's clean slab."], "run_times": ["a search for a fragment's poses with the learned potential PET-MAD (140 atoms): 1,876 s on 16 vCPUs (AMD EPYC).", "a search for a step's saddles with the learned potential PET-MAD (141 atoms): 1,089 s on 16 vCPUs (Intel Xeon).", "rev-vdW-DF2 search for a saddle and its ends in our DFT code, with the learned potential PET-MAD choosing the steps (141 atoms): 2,983 s on 16 vCPUs (AMD EPYC).", "rev-vdW-DF2 relaxation of a slab in our DFT code (125 atoms): 186 s on 16 vCPUs (Intel Xeon).", "a run of our DFT code that needed more memory, 2 runs (125 to 141 atoms): 450 to 871 s each on 16 vCPUs (Intel Xeon).", "rev-vdW-DF2 single point on a slab in our DFT code, with a search for lower electronic states, 2 runs (125 to 141 atoms): 863 to 882 s each on 32 vCPUs (Intel Xeon).", "r²SCAN+rVV10 single point on a slab in our DFT code, with a search for lower electronic states, 2 runs (125 to 141 atoms): 405 to 788 s each on 16 vCPUs (AMD EPYC).", "optB88-vdW single point on a slab in our DFT code, with a search for lower electronic states, 2 runs (125 to 141 atoms): 155 to 175 s each on 16 vCPUs (AMD EPYC).", "RPBE single point on a slab in our DFT code, with a search for lower electronic states, 2 runs (125 to 141 atoms): 158 to 231 s each on 16 vCPUs (AMD EPYC, Intel Xeon).", "rev-vdW-DF2 single point on a slab in our DFT code, with a search for lower electronic states (125 atoms): 291 s on 16 vCPUs (Intel Xeon).", "searches for saddles and their ends with a learned potential, and not DFT (141 atoms): 23 s on one shared H100.", "rev-vdW-DF2 force constants of an adsorbate by finite differences in our DFT code, 3 runs (141 atoms): 1,555 to 2,443 s each on 16 vCPUs (AMD EPYC, Intel Xeon)."]}